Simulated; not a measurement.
{"formula": "Y3Ga5O12", "space_group": "Ia-3d", "property": "self-trapping of a carrier as a small polaron", "of": {"carrier": "electron"}, "method": {"name": "r²SCAN supercell at one k-point, searched from several distortions in PBEsol, with the carrier's self-interaction avoided by taking its energy from an orbital of the distorted, neutral cell and its forces from a run with a twentieth of it", "program": "VASP 6.6.1, with our DFT code for the permittivities", "known_error": "In 34 cases in oxides and halides, of which only three were free holes, it agreed with measurement on whether a carrier traps itself."}, "notes": ["A starting distortion around a single atom was calculated for Y and Ga, and for no other element.", "The remaining notes are on the crystal's structure and ground state.", "The gap in r²SCAN is typically 20 to 30% too narrow, by our tests."], "values": {"trapping_energy_eV": 0.0}, "structure": {"cell": {"a": 12.282}, "sites": [["Y", "24c", 0.125, 0, 0.25], ["Ga", "16a", 0, 0, 0], ["Ga", "24d", 0.375, 0, 0.25], ["O", "96h", 0.0276, 0.0552, 0.6499]], "relaxed_in": "r²SCAN", "starting_structure": "a measured one from the Crystallography Open Database"}, "ground_state": {"method": "r²SCAN", "program": "our DFT code", "energy_above_hull_meV_per_atom": 0, "magnetic_order": "none"}, "notes_on_the_results": {"notes": ["The supercell has 80 atoms, and its images lie 10.6 Å apart. In that cell, at one mean-value k-point, away from Γ, VASP relaxed four starting distortions with PBEsol, in which none bound the electron, and then the likeliest of them with r²SCAN. In r²SCAN, at that k-point, the undistorted cell's lowest empty orbital is 43% on O, 39% on Ga and 17% on Y, counting only what lies within spheres about the atoms, which would miss much of it if it is s-like.", "No self-trapped electron was found. From the likeliest starting structure it spread too far to count as localised in both functionals, even when the forces that it exerts on the atoms were artificially increased. So the trapping energy is given as 0. A large polaron, wider than the cell, isn't ruled out."]}, "run_times": {"this_property": ["Our DFT code, r²SCAN single point (80 atoms, 3×3×3 k-mesh): 10 s on 16 vCPUs (AMD EPYC).", "Our DFT code, r²SCAN DFPT Γ-point phonons, permittivity and Born charges with their ground state (80 atoms, 3×3×3 k-mesh, further k-points of its own for the field's response): 7.0 min on 16 vCPUs (AMD EPYC).", "pydefect, finite-size charge corrections, 2 runs: 2 s each on 4 vCPUs (AMD EPYC)."]}}